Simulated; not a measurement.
{"formula": "Ag2GaBO4", "space_group": "I-4", "property": "electronic permittivity and Born charges", "method": {"name": "HSE06 perturbation theory, with the ions held, on the structure from r²SCAN", "program": "dft", "known_error": "In our tests of HSE06 on 19 crystals without moments, the electronic permittivity was typically 2% from the measured one, and at worst 35% too low."}, "notes": ["The indices and the reflectance, at normal incidence, hold well below the gap and above the vibrations, and the polarisability is by Clausius and Mossotti's relation. A single permittivity is a mean over directions, and the single index and the reflectance follow from the mean electronic permittivity. The principal indices are listed lowest first, and the birefringence is their spread.", "Tensors have x along a and y in the plane of a and b, and a Born tensor is that of the atom at its site's listed position, with a row for each direction of the field. An element's sites are numbered in the structure's order.", "The structure's stability wasn't tested in HSE06.", "The remaining notes are on the crystal's structure and ground state.", "r²SCAN puts Cu's and Ag's filled d levels too high, so such a compound's gap is typically 0.8 to 1.5 eV too narrow, and can close."], "caution": "Some of these results are doubtful; see the notes after them.", "values": {"electronic_permittivity": 4.05, "refractive_index": 2.01, "principal_refractive_indices": [1.997, 2.021, 2.021], "birefringence": 0.024, "reflectance_below_the_gap": 0.113, "electronic_polarisability_Å3_per_formula_unit": 10.8, "electronic_permittivity_tensor": [[4.08, 0, 0], [0, 4.08, 0], [0, 0, 3.99]], "born_charges_e": [{"site": "Ag1", "mean": 1.31, "tensor": [[1.38, -0.02, 0], [0.02, 1.38, 0], [0, 0, 1.17]]}, {"site": "Ag2", "mean": 1.39, "tensor": [[1.49, -0.03, 0], [0.03, 1.49, 0], [0, 0, 1.19]]}, {"site": "Ga", "mean": 3.0, "tensor": [[3.01, 0.09, 0], [-0.09, 3.01, 0], [0, 0, 2.98]]}, {"site": "B", "mean": 2.71, "tensor": [[2.74, 0.04, 0], [-0.04, 2.74, 0], [0, 0, 2.65]]}, {"site": "O", "mean": -2.1, "tensor": [[-1.89, 0.18, 0.22], [0.22, -2.42, -0.54], [0.2, -0.5, -2.0]]}]}, "structure": {"cell": {"a": 4.894, "c": 7.507}, "sites": [["Ag", "2a", 0, 0, 0], ["Ag", "2c", 0, 0.5, 0.25], ["Ga", "2b", 0, 0, 0.5], ["B", "2d", 0, 0.5, 0.75], ["O", "8g", 0.1277, 0.2842, 0.6385]], "relaxed_in": "r²SCAN", "starting_structure": "a calculated one from the Alexandria database"}, "ground_state": {"method": "r²SCAN", "program": "dft", "energy_above_hull_meV_per_atom": 77, "magnetic_order": "none"}, "notes_on_the_results": {"notes": ["Where the gap without exact exchange is narrow or closed, as it is here, HSE06's electronic permittivity can be far off."]}, "run_times": {"this_property": ["HSE06 single point (8 atoms, 5×5×5 k-mesh): 14 s on 16 vCPUs (AMD EPYC).", "HSE06 DFPT permittivity and Born charges with their ground state (8 atoms, 5×5×5 k-mesh, further k-points of its own for the field's response): 37 s on 16 vCPUs (AMD EPYC).", "Together these used 14 vCPU-minutes."]}}